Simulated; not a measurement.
{"formula": "BiGaF6", "space_group": "R-3", "property": "surface energy and band edges", "of": {"face": "(1 0 -1 4)", "termination": "F, with F at 0.28 Å and BiGaF2 at 1.16 Å beneath it as cut"}, "method": {"name": "r²SCAN on a slab", "program": "dft"}, "notes": ["The cut breaks 4.9 Bi–F (2.28 Å) and 4.9 Ga–F (1.89 Å) bonds per nm², for the two new faces together.", "The slab is bare and stoichiometric. A learned potential (PET-OMat) chose its cut and starting positions, from which r²SCAN relaxed it.", "The values leave out spin–orbit coupling.", "The remaining notes are on the crystal's structure and ground state.", "Without spin–orbit coupling, the gap in r²SCAN of a compound of Pb, Bi or Po can be far wider than the real one, as it is in PbTe and Bi₂Te₃.", "With spin–orbit coupling a gap in r²SCAN is usually too narrow, so it needn't be nearer the real one than the gap without."], "caution": "Some of these results are doubtful; see the notes after them.", "values": {"surface_energy_J_per_m2": null, "ionisation_energy_eV": null, "electron_affinity_eV": null}, "structure": {"cell": {"a": 5.265, "c": 14.529}, "sites": [["Bi", "3a", 0, 0, 0], ["Ga", "3b", 0, 0, 0.5], ["F", "18f", 0.0048, 0.2946, 0.5758]], "relaxed_in": "r²SCAN", "starting_structure": "a calculated one from the Alexandria database", "slab": {"atoms": 32, "thickness_A": 11.4, "surface_cell": {"a": 5.27, "b": 7.77, "gamma": 90.0}}}, "ground_state": {"method": "r²SCAN", "program": "dft", "energy_above_hull_meV_per_atom": 40, "magnetic_order": "none"}, "notes_on_the_results": {"notes": ["More than 3.5 Å below the face, neighbouring atoms move 0.6 Å against each other as the slab relaxes, so it may no longer be a piece of this crystal. So its figures are unreliable, and none is given as a value."], "on_the_method": {"known_error": "None applies, since it gives no value."}}, "run_times": {"this_property": ["The learned potential PET-OMat, first guess at the structure, which DFT may not use (8 atoms): 7 s on 4 vCPUs (Intel Xeon).", "The learned potential PET-OMat, screening and relaxations of candidate slabs, 3 runs (at most 128 atoms): from 63 s (1 face) to 11 min (14 faces) on 16 vCPUs (AMD EPYC), summing to 14 min.", "r²SCAN relaxation in a fixed cell, 6 runs (cell with vacuum): from 18 s (24 atoms, 12 k-points, 6 steps) to 49 s (32 atoms, 12 k-points, 10 steps) on 16 vCPUs (Intel Xeon), summing to 3.4 min.", "r²SCAN single point, 6 runs (cell with vacuum): from 12 s (24 atoms, 16 k-points) to 43 s (48 atoms, 12 k-points) on 16 vCPUs (Intel Xeon), summing to 2.4 min.", "r²SCAN single point, 5 runs: from 9 s (8 atoms, 112 k-points) to 33 s (32 atoms, 6 k-points, cell with vacuum) on 4 vCPUs (Intel Xeon), summing to 85 s.", "r²SCAN single point with band energies, 2 runs (cell with vacuum): 62 s (48 atoms, 12 k-points, bands at 29 k-points) and 70 s (40 atoms, 16 k-points, bands at 38 k-points) on 16 vCPUs (Intel Xeon).", "r²SCAN single point with band energies, 2 runs (8 atoms, bands at 1 k-point): 5 s (50 k-points) and 6 s (4×4×4 k-mesh) on 4 vCPUs (Intel Xeon).", "HSE06 single point with band energies (8 atoms, 50 k-points, bands at 2 k-points): 10 s on 16 vCPUs (AMD EPYC).", "HSE06 single point, 2 runs (cell with vacuum): 44 s (24 atoms, 9 k-points) and 90 s (32 atoms, 6 k-points) on 16 vCPUs (Intel Xeon).", "Together these used 6.5 vCPU-hours.", "These runs were for 4 cuts of its faces together."]}}